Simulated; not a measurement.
{"formula": "CsNaAc2O4", "space_group": "Cmcm", "property": "relaxed structure and formation energy", "method": {"name": "r²SCAN", "program": "dft", "known_error": "On oxides and halides in our tests, it missed measured formation enthalpies by 0.07 eV per atom and volumes by 1% on average."}, "notes": ["A learned potential took the relaxation's first steps, and DFT finished it. No distortion of lower symmetry was looked for, except any that an order of spins or orbitals brings, so the crystal may be unstable against one.", "The values with spin–orbit coupling rest on a further run, with no atom moved. All the others leave it out.", "The hull is built from a list of measured and predicted phases of these elements, in the same method. Most of those were relaxed by a learned potential and then loosely by DFT, which in a few left the potential's cell as it was.", "A label such as O1 counts that element's sites, in the structure's order.", "The formation energy is relative to bcc Cs, bcc Na, fcc Ac and O₂ molecules.", "Our list of phases has no other structure of this formula, so none was compared.", "Actinium has no stable isotope, so this crystal is radioactive.", "The gap in r²SCAN is typically 20 to 30% too narrow, by our tests.", "With spin–orbit coupling a gap in r²SCAN is usually too narrow, so it needn't be nearer the real one than the gap without."], "structure": {"cell": {"a": 3.916, "b": 12.884, "c": 13.022}, "sites": [["Cs", "4c", 0, 0.0895, 0.25], ["Na", "4c", 0, 0.8097, 0.25], ["Ac", "8f", 0, 0.3676, 0.0569], ["O", "4a", 0, 0, 0], ["O", "4c", 0, 0.3994, 0.25], ["O", "8f", 0, 0.2484, 0.5903]], "relaxed_in": "r²SCAN", "before_relaxation": {"source": "a calculated one from the Alexandria database", "space_group": "Cmcm", "cell": {"a": 3.937, "b": 12.985, "c": 13.116}, "sites": [["Cs", "4c", 0, 0.0855, 0.25], ["Na", "4c", 0, 0.8078, 0.25], ["Ac", "8f", 0, 0.367, 0.0566], ["O", "4a", 0, 0, 0], ["O", "4c", 0, 0.3991, 0.25], ["O", "8f", 0, 0.2478, 0.5889]]}}, "values": {"formation_energy_eV_per_atom": -2.729, "energy_above_hull_meV_per_atom": 37, "cohesive_energy_eV_per_atom": 5.25, "band_gap_eV": 3.51, "gap_is_direct": false, "least_direct_gap_eV": 3.55, "density_g_per_cm3": 6.81, "volume_Å3_per_atom": 20.53, "magnetic_order": "none", "formation_energy_with_spin_orbit_eV_per_atom": -2.727, "band_gap_with_spin_orbit_eV": 3.31, "least_direct_gap_with_spin_orbit_eV": 3.39, "dimensions_of_bonding": 3, "is_polar": false, "nearest_neighbours_Å": {"Na–O": 2.21, "Ac–O": 2.46, "Cs–O": 3.14}, "neighbours": {"Cs": "8 O (2 at 3.14, 2 at 3.45 and 4 at 3.54 Å) and 2 Na at 3.45 Å [1 more O at 3.99 Å]", "Na": "4 O (2 at 2.21 and 2 at 2.27 Å) [NaO₄, with angles of 100, 119 and 140°]", "Ac": "6 O at 2.46 to 2.70 Å [AcO₆ octahedron, angles 76 to 103°]", "O1": "4 Ac at 2.70 Å and 2 Cs at 3.45 Å", "O2": "2 Na at 2.27 Å (119° apart), 2 Ac at 2.55 Å and 2 Cs at 3.14 Å", "O3": "1 Na at 2.21 Å, 3 Ac (1 at 2.46 and 2 at 2.50 Å) and 2 Cs at 3.54 Å"}, "shortest_distances_of_other_pairs_Å": {"Na–Ac": 3.27, "Ac–Ac": 3.72, "Cs–Cs": 3.92, "Na–Na": 3.92}, "lowest_mixture_of_other_formulas": [{"formula": "CsAcO2", "space_group": "P6_3/mmc", "share_of_atoms": 0.5, "formation_energy_eV_per_atom": -2.734, "structure_is_by_analogy": true}, {"formula": "NaAcO2", "space_group": "I4_1/amd", "share_of_atoms": 0.5, "formation_energy_eV_per_atom": -2.798, "structure_is_by_analogy": true}], "energy_above_that_mixture_meV_per_atom": 37}, "notes_on_the_results": {"notes": ["Through its 4 O, Na shares edges with 4 Ac, and corners with 2 Na (Na–O–Na 119°) and 2 Ac. Through its 6 O, Ac shares edges with 2 Na and 5 Ac, and corners with 1 Na and 3 Ac (Ac–O–Ac 162 to 180°). That count leaves out Cs.", "No moments survive from a start with parallel spins.", "The band gap is indirect, from the zone-boundary point k = (0.5, 0.5, 0) to the zone-boundary point k = (0, 1, 0). The least direct gap lies at the zone-boundary point k = (0, 1, 0). Here k is in the reciprocal axes of the conventional cell."]}, "run_times": {"relaxation_and_ground_state": ["The learned potential PET-MAD, first guess at the structure, which DFT may not use (16 atoms): 14 s on 4 vCPUs (Intel Xeon).", "r²SCAN single point, 3 runs (16 atoms): from 18 s (24 k-points) to 93 s (40 k-points, spin-polarised) on 4 vCPUs (Intel Xeon), summing to 2.8 min.", "r²SCAN relaxation (16 atoms, 40 k-points, 7 steps): 46 s on 16 vCPUs (Intel Xeon).", "r²SCAN single point with band energies (16 atoms, 40 k-points, bands at 50 k-points): 21 s on 16 vCPUs (Intel Xeon).", "r²SCAN single point with band energies (16 atoms, 40 k-points, bands at 13 k-points): 33 s on 4 vCPUs (Intel Xeon).", "r²SCAN+SOC single point with band energies, 2 runs (16 atoms, 24 k-points): 73 s (bands at 8 k-points) and 9.3 min (with a search for the band edges over many further k-points) on 16 vCPUs (Intel Xeon).", "Together these used 3.3 vCPU-hours."]}}